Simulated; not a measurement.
{"formula": "PbZn4SiTeO10", "space_group": "Pnma", "property": "Bader charges", "method": {"name": "r²SCAN, with Bader's analysis of the density", "program": "our DFT code", "known_error": "In our tests on over 100 crystals, our DFT code's and VASP's mean charges of an element differed by 0.01 e in the median, and by about 0.3 e at most, in perchlorates, where our DFT code's match a calculation with all the electrons."}, "notes": ["Sites are numbered by element in the order of the structure's list, and are given only where an element's atoms differ by 0.05 e or more.", "A Bader charge is not an oxidation state: in a salt it's usually smaller, and in an alloy it also counts how the atoms share the space.", "Our own script averages the atoms' charges, and gives any maximum of the density on a bond between two like atoms of a non-metal or metalloid to those atoms.", "The values leave out spin–orbit coupling.", "The remaining notes are on the crystal's structure and ground state.", "The gap in r²SCAN is typically 20 to 30% too narrow, by our tests."], "structure": {"cell": {"a": 6.539, "b": 15.584, "c": 8.28}, "sites": [["Pb", "4c", 0.0566, 0.25, 0.0881], ["Zn", "8d", 0.0273, 0.5661, 0.6215], ["Zn", "8d", 0.2147, 0.6358, 0.271], ["Si", "4c", 0.0662, 0.25, 0.5108], ["Te", "4a", 0, 0, 0], ["O", "4c", 0.1948, 0.25, 0.3437], ["O", "4c", 0.22, 0.25, 0.668], ["O", "8d", 0.0247, 0.0858, 0.8296], ["O", "8d", 0.0255, 0.0896, 0.1581], ["O", "8d", 0.0834, 0.6664, 0.4813], ["O", "8d", 0.2075, 0.0148, 0.5058]], "relaxed_in": "r²SCAN", "starting_structure": "a calculated one from the Materials Project"}, "values": {"mean_charges_e": {"Pb": 1.47, "Zn": 1.36, "Si": 3.3, "Te": 3.45, "O": -1.37}, "charges_of_unlike_sites_e": {"O1": -1.52, "O2": -1.53, "O3": -1.27, "O4": -1.25, "O5": -1.52, "O6": -1.28}, "mean_basin_volumes_Å3": {"Pb": 21.0, "Zn": 10.3, "Si": 2.8, "Te": 8.5, "O": 13.7}}, "ground_state": {"method": "r²SCAN", "program": "our DFT code", "energy_above_hull_meV_per_atom": 0, "magnetic_order": "none"}, "run_times": {"this_property": ["Our DFT code, r²SCAN single point with Bader charges (68 atoms, 48 k-points): 45 s on 16 vCPUs (AMD EPYC)."]}}